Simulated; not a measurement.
{"formula": "NiTiMoO6", "space_group": "P4_2nm", "property": "dielectric response", "method": {"name": "r²SCAN+U (U = 2.4 eV on Ni, 1.4 eV on Ti and 2.7 eV on Mo) finite displacements for the vibrations and the Born charges, by forces and Berry phases, and HSE06 perturbation theory for the electronic permittivity, at 0 K, in its magnetic order and averaged over that order's domains", "program": "dft", "known_error": "In our tests of this method on magnetic insulators in which HSE06 gave a value, most of them with a U, the electronic permittivity was typically 5% from the measured one (12 crystals, whose mean errors reached 10%), and the static one typically 7% (15, many measured at room temperature, whose mean errors reached 21%)."}, "notes": ["Perturbation theory here doesn't take r²SCAN with spin, so the electronic permittivity is HSE06's, on the same structure.", "The indices and the reflectance, at normal incidence, hold well below the gap and above the vibrations, and the polarisability is by Clausius and Mossotti's relation. A single permittivity is a mean over directions, and the single index and the reflectance follow from the mean electronic permittivity. The principal indices are listed lowest first, and the birefringence is their spread.", "Tensors have x along a and y in the plane of a and b, and a Born tensor is that of the atom at its site's listed position, with a row for each direction of the field. An element's sites are numbered in the structure's order.", "The listed frequencies are harmonic, at Γ and transverse, with each degenerate set given once, and a negative one is imaginary. Stability away from Γ wasn't calculated.", "The remaining notes are on the crystal's structure and ground state.", "In our tests on oxides of divalent Mn or Ni, the gap in r²SCAN with a U was mostly too narrow, by up to 1.8 eV.", "r²SCAN+U can choose the wrong magnetic order, or give one to a crystal that really has none."], "structure": {"cell": {"a": 4.645, "c": 8.86}, "sites": [["Ni", "2a", 0, 0, 0], ["Ti", "2a", 0, 0, 0.3286], ["Mo", "2a", 0, 0, 0.6661], ["O", "4c", 0.189, 0.189, 0.5027], ["O", "4c", 0.2018, 0.2018, 0.82], ["O", "4c", 0.2061, 0.2061, 0.1729]], "relaxed_in": "r²SCAN+U (U = 2.4 eV on Ni, 1.4 eV on Ti and 2.7 eV on Mo)", "starting_structure": "a calculated one from the Alexandria database"}, "values": {"static_permittivity": null, "electronic_permittivity": 6.64, "ionic_permittivity": null, "refractive_index": 2.58, "principal_refractive_indices": [2.55, 2.55, 2.629], "birefringence": 0.08, "reflectance_below_the_gap": 0.194, "electronic_polarisability_Å3_per_formula_unit": 14.9, "static_permittivity_tensor": null, "electronic_permittivity_tensor": [[6.5, 0, 0], [0, 6.5, 0], [0, 0, 6.91]], "born_charges_e": [{"site": "Ni", "mean": 2.21, "tensor": [[2.09, -0.36, 0], [-0.36, 2.09, 0], [0, 0, 2.44]]}, {"site": "Ti", "mean": 6.91, "tensor": [[6.68, -0.96, 0], [-0.96, 6.68, 0], [0, 0, 7.38]]}, {"site": "Mo", "mean": 9.09, "tensor": [[8.8, -1.06, 0], [-1.06, 8.8, 0], [0, 0, 9.66]]}, {"site": "O1", "mean": -2.79, "tensor": [[-2.0, -0.74, 0.45], [-0.74, -2.0, 0.45], [0.26, 0.26, -4.36]]}, {"site": "O2", "mean": -3.17, "tensor": [[-3.23, -1.92, -1.23], [-1.92, -3.23, -1.23], [-0.98, -0.98, -3.06]]}, {"site": "O3", "mean": -3.14, "tensor": [[-3.56, -2.29, 0.9], [-2.29, -3.56, 0.9], [0.71, 0.71, -2.31]]}], "infrared_active_frequencies_cm-1": [-141, 148, 174, 202, 236, 236, 276, 278, 315, 327, 353, 409, 419, 457, 475, 508, 525, 530, 569, 580, 680, 828], "permittivity_that_each_adds": null, "other_optical_frequencies_cm-1": [134, 163, 210, 226, 255, 322, 333, 414, 416, 442, 518, 557, 649, 745, 856], "highest_polar_longitudinal_frequency_cm-1": 847}, "ground_state": {"method": "r²SCAN+U", "program": "dft", "energy_above_hull_meV_per_atom": 57, "magnetic_order": "antiferromagnetic"}, "notes_on_the_results": {"notes": ["The static permittivity is too unsure to count as a result. A vibration at Γ is imaginary, at 141i cm⁻¹, so in r²SCAN+U the crystal would distort, unless zero-point motion or heat holds it. The ions' response holds only at a minimum. Moving the atoms along the vibration at 141i cm⁻¹ would lower the space group to Cm or Pc, or further, depending on how its components are combined. From the electrons and the real vibrations alone, the static permittivity would be 85.7 in the plane of a and b and 64.4 along c, with a mean of 78.6. That leaves out a polar vibration that came out imaginary or at zero, so a real crystal's value may be far higher for a field along that vibration's dipole.", "The lowest optical vibration's kinetic energy is 47% Ti and 47% Mo, and the highest one's 95% O.", "For comparison, the crystal was relaxed again and calculated wholly in PBEsol, with a U of 4.38 eV on Mo and 6.2 eV on Ni. Its volume there is 0.4% smaller. Its gap on the k-mesh is then 1.49 eV. That gives a mean electronic permittivity of 8.03 and no firm static one, with the lowest vibration at 135i cm⁻¹. That relaxation, and any run in PBEsol with phonons or Berry phases, count in this record's times, but not in its values."]}, "run_times": {"this_property": ["r²SCAN+U finite-difference Γ-point phonons with their ground state (36 atoms, 54 k-points, spin-polarised): 81 min on 16 vCPUs (Intel Xeon).", "r²SCAN+U single point with Berry-phase polarisation, 55 runs (36 atoms, 112 k-points, spin-polarised): 65 s to 4.9 min each on 16 vCPUs, summing to 2.5 h.", "HSE06 single point (36 atoms, 12 k-points, spin-polarised): 3.2 min on 16 vCPUs (Intel Xeon).", "HSE06 DFPT permittivity and Born charges with their ground state (36 atoms, 12 k-points, further k-points of its own for the field's response, spin-polarised): 12 min on 32 vCPUs (Intel Xeon).", "PBEsol+U single point (36 atoms, 24 k-points, spin-polarised): 76 s on 4 vCPUs (Intel Xeon).", "PBEsol+U single point (36 atoms, 108 k-points, spin-polarised): 48 s on 16 vCPUs (Intel Xeon).", "PBEsol+U relaxation (36 atoms, 24 k-points, spin-polarised, 7 steps): 20 s on 16 vCPUs (Intel Xeon).", "PBEsol+U single point with band energies, 2 runs (36 atoms, 108 k-points, spin-polarised): 51 s (bands at 10 k-points) and 95 s (bands at 71 k-points) on 16 vCPUs (Intel Xeon).", "PBEsol+U DFPT Γ-point phonons, permittivity and Born charges with their ground state (36 atoms, 54 k-points, further k-points of its own for the field's response, spin-polarised): 11 min on 16 vCPUs (Intel Xeon).", "Together these used 73 vCPU-hours."]}}